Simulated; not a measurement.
{"fragment": "SiH", "formula": "SiH", "face": "C54-TiSi₂(131)", "about": "Part of a network of reactions for the thermal atomic layer deposition of TiSi2 on itself. The slab was cut from the crystal at rev-vdW-DF2's lattice (a = 4.805, b = 8.267, c = 8.541 Å), and is 7.5 Å thick, with its lowest 50% of atoms held and Si and Ti outermost. In rev-vdW-DF2 its surface energy is 10% above that of the lowest face that was tried, (111), at chemical potentials midway between those of the film's equilibria with its two neighbouring solids. In rev-vdW-DF2's tests of this slab with Cl, CO and an adatom, a finer k-mesh than the energies' moved an energy of adsorption by up to 0.01 eV (0.8%), a wider cell (where the site was the same) by 0.008 eV (0.5%), and more held layers by 0.01 eV (0.7%), where the percentages are of those energies' mean size. By rev-vdW-DF2's static energies this ending would take up more Si even at the film's Si-poor limit, so a lone fragment here binds to a face that would probably be partly covered. The film is taken to be this form of the crystal, though it may grow in another, or be amorphous.", "method": "Plane-wave PAW DFT. rev-vdW-DF2 made the structures and vibrations, from starts that learned potentials proposed, and r²SCAN+rVV10, optB88-vdW and RPBE are single points on those structures. optB88-vdW is close kin to rev-vdW-DF2, so their agreement shows little, and RPBE has no dispersion, so it binds large fragments too weakly. A star marks what is adsorbed. Each fragment is alone in its cell on a clean face, where a film that grows is crowded and rough. Energies are electronic, with no zero-point energy unless they say so. The slab is Ti24Si48, with its lowest 36 atoms held, in a cell of 1.11 nm² by 22.5 Å, with a dipole correction. Its k-mesh is 2×2 shifted for structures and 3×3 shifted for energies, which are extrapolated from a Gaussian smearing of 0.2 eV. Each energy had a search for lower electronic states. rev-vdW-DF2's also tested for a magnet, and the other methods have spin only where it found one. Free molecules and solids were relaxed in rev-vdW-DF2 too, in cells and meshes of their own, and each method has one cutoff for them and the slab. Atoms count as bonded within 1.22 times the sum of their covalent radii plus 0.1 Å, and hollows of different stacking aren't told apart. Wavenumbers are with the slab held still, so by the reduced mass the stretch of a bond to one of its atoms is too low, by up to about half where that atom is much the lighter.", "search": "The learned potential PET-MAD relaxed 32 starts, which were made by docking it at random sites. It then tried 16 changes to the lowest. Another learned potential relaxed 48 more starts. DFT relaxed 2 of the proposed structures.", "known_errors": ["Against 9 binding energies of H, O and small molecules on Ru, Rh and Ir, derived from measurements, the mean absolute error was 0.33 eV (29% of the mean size) in rev-vdW-DF2, 0.49 (43%) in r²SCAN+rVV10, 0.33 (29%) in optB88-vdW and 0.29 (25%) in RPBE. In rev-vdW-DF2, all of them were too strong. RPBE's error is mostly that of NH₃ and two alkanes, which it binds too weakly or not at all. In rev-vdW-DF2, 7 differences between them of over 0.2 eV (0.61 on average) were 25% off, and 100% had the right sign. So rev-vdW-DF2 missed our pass mark (0.2 eV and 25%, with differences under 50% off and 85% right in sign). Trends between faces are barely tested. No measured case had a halogen, a precursor or a large ligand, or was on Mo or a compound.", "A random 75 early fragments were searched again, about three times as hard and from another seed. In rev-vdW-DF2 that found a state over 0.1 eV lower (3% of a mean formation energy) in 6 of them, by at most 0.8 eV. The larger ones among them had had about 50 to 65 starts on PET-MAD, where later ones have 112."], "formation_energy_eV": {"reaction": "SiH4(g) → SiH* + 1.5 H2(g)", "rev-vdW-DF2": -1.02, "r²SCAN+rVV10": -1.02, "optB88-vdW": -0.89, "RPBE": -0.66, "range": "0.36 eV, 40% of their mean size (0.13 eV without RPBE)", "signs": "agree"}, "in_rev-vdW-DF2": {"bonded": "Si to 3 Si and 2 Ti; H to 1 Ti", "bonds_to_the_slab_Å": {"Si1–Si(s)": [2.41, 2.44, 2.72], "Si1–Ti(s)": [2.75, 2.81], "H2–Ti(s)": [2.01]}, "own_bonds_Å": {"Si1–H2": 1.63}, "bader_charge_e": -0.31, "bader_charges_e": {"Si1": 0.31, "H2": -0.62}, "work_function_eV": {"clean": 4.38, "with_it": 4.62}, "d_band_centre_of_the_bonded_atoms_when_clean_eV": 0.95, "largest_move_of_a_slab_atom_Å": 0.16, "wavenumbers_cm-1": "196 233 258 494 852 1429", "poses_and_their_eV_above_it_on_the_structures_mesh": [["Si to 3 Si and 2 Ti; H to 1 Ti", 0.0], ["Si to 3 Si and 2 Ti", 0.01]], "structure_Å": "Si1 0.00 0.00 1.22; H2 1.54 0.23 1.69; Si(s) 0.92 -1.04 -0.75; Si(s) -1.96 0.19 -0.65; Si(s) -0.25 2.08 -0.01; Ti(s) 2.35 0.94 -0.01; Ti(s) -1.23 -2.14 0.02"}, "run_times": ["a search for a fragment's poses with the learned potential PET-MAD (74 atoms): 90 s on 16 vCPUs (AMD EPYC).", "relaxations with a learned potential, and not DFT (74 atoms): 5 s on one shared H100.", "rev-vdW-DF2 relaxation of a slab, 3 runs (72 to 74 atoms): 31 to 185 s each on 16 vCPUs (AMD EPYC, Intel Xeon).", "rev-vdW-DF2 single point on a slab, with a search for lower electronic states, 3 runs (72 to 74 atoms): 17 to 180 s each on 16 vCPUs (AMD EPYC, Intel Xeon).", "r²SCAN+rVV10 single point on a slab, with a search for lower electronic states, 2 runs (72 to 74 atoms): 97 to 128 s each on 16 vCPUs (AMD EPYC).", "optB88-vdW single point on a slab, with a search for lower electronic states, 2 runs (72 to 74 atoms): 41 to 50 s each on 16 vCPUs (AMD EPYC).", "RPBE single point on a slab, with a search for lower electronic states, 2 runs (72 to 74 atoms): 38 to 62 s each on 16 vCPUs (Intel Xeon).", "rev-vdW-DF2 force constants of an adsorbate by finite differences in the DFT code (74 atoms): 110 s on 16 vCPUs (Intel Xeon)."]}